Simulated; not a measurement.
{"formula": "BiRhTiO6", "space_group": "P312", "property": "lattice thermal conductivity", "of": {"temperature_K": 600}, "method": {"name": "the phonons' Boltzmann equation with three-phonon, four-phonon and isotope scattering but none by electrons, and wave-like tunnelling between branches, on forces from r²SCAN", "program": "The DFT code, phono3py 4.13 and FourPhonon 1.3, with our own scripts for the force constants", "known_error": "In our test on six metals, against the lattice's part in published calculations that have the electrons' scattering, three came within 15% and three were about 2 to 4 times too high, and four carbides and nitrides that we checked for their high values were 4 to 9 times too high."}, "notes": ["The crystal is taken as perfectly ordered, and any mixing of its elements on one kind of site, as in a solid solution, would usually lower the conductivity, and greatly if their masses differ widely.", "The conductivity is a mean over directions, for the perfect lattice as it is at 0 K, whether or not that survives to this temperature.", "The force constants were fitted to the forces in 158 randomly displaced supercells, without the long-range forces of Born charges, which need a gap.", "In r²SCAN the crystal has no gap, or one of under 0.1 eV. Heat that electrons carry, which is most of a good metal's, is left out, and so is their scattering of phonons. In our test, InAs, InSb and black phosphorus, whose calculated gaps are under 0.1 eV, came within 13% of their measured conductivities. Cu, TiC and θ-TaN came within 15% of the lattice's part in published calculations that have that scattering, but W was 4 times as high. Al was about 2 to 3.5 times as high as published even without it. TiN, HfN, TaC and NbC, which were checked for their high values, were 4 to 9 times as high as published lattice parts.", "The strongest bonds set the cubic forces' share, which says little of a loosely held atom.", "The carriers' medians are weighted by the heat that each mode carries, and that of the free path needn't be the product of the other two. These medians follow whichever modes still carry the heat, so more scattering can raise them.", "Branches are counted from the lowest at each wavevector.", "The phonons' mesh has 1,331 wavevectors, and a listed mode's share of the heat is that of all its equivalent wavevectors together. The modes nearest Γ also stand for the longer waves that the mesh misses, so their shares, and those of the lowest frequencies, depend on the mesh.", "Tunnelling between branches is in the conductivity, and is left out of the shares of the heat and of the medians.", "The heat capacity and the diffusivity too are the vibrations' alone.", "The supercells' electrons are smeared by 0.2 eV, which weakens any anomaly that comes from the Fermi surface.", "Wavevectors q are in the reciprocal axes of the conventional cell.", "The vibrations are calculated without spin–orbit coupling, which can shift them with such heavy atoms."], "caution": "Some of these results are doubtful; see the notes after them.", "structure": {"cell": {"a": 5.068, "c": 4.763}, "sites": [["Bi", "1a", 0, 0, 0], ["Rh", "1d", "1/3", "2/3", 0.5], ["Ti", "1f", "2/3", "1/3", 0.5], ["O", "6l", 0.3571, 0.0052, 0.73]], "relaxed_in": "r²SCAN", "starting_structure": "a calculated one from the Alexandria database"}, "values": {"conductivity_W_per_m_K": 2.7, "conductivity_by_axis_W_per_m_K": {"a": 2.8, "b": 2.8, "c": 2.4}, "isotopically_pure_conductivity_W_per_m_K": 2.7, "conductivity_in_100_nm_grains_W_per_m_K": 2.2, "conductivity_by_axis_within_one_100_nm_grain_W_per_m_K": {"a": 2.2, "b": 2.2, "c": 2.1}, "frequency_below_which_heat_is_carried_in_100_nm_grains_cm-1": {"50%": 70, "90%": 187}, "percent_of_heat_by_the_lowest_three_branches_in_100_nm_grains": 79, "lattice_thermal_diffusivity_mm2_per_s": 0.81, "isochoric_heat_capacity_MJ_per_m3_K": 3.29, "heat_carriers": {"median_free_path_nm": 14, "median_speed_km_per_s": 2.8, "median_lifetime_ps": 4.7, "percent_of_heat_capacity_that_carries_half_the_heat": 0.73}, "frequency_below_which_heat_is_carried_cm-1": {"50%": 61, "90%": 165}, "percent_of_heat_by_frequency_cm-1": {"0 to 25": 14, "25 to 50": 26, "50 to 75": 26, "75 to 100": 13, "100 to 125": 7, "125 to 150": 3, "150 to 175": 3, "175 to 200": 2, "200 to 225": 2, "225 to 250": 1, "over 250": 5}, "percent_of_heat_by_branch": {"1": 30, "2": 27, "3": 26, "4": 3, "5": 2, "6": 3, "7 to 27": 9}, "modes_that_carry_the_most_heat": [{"branch": 1, "at": "q = (1/11, 0, 0)", "equivalent_wavevectors": 6, "frequency_cm-1": 22, "speed_km_per_s": 3.1, "lifetime_ps": 47, "percent_of_heat": 6.5}, {"branch": 3, "at": "q = (1/11, 0, 0)", "equivalent_wavevectors": 6, "frequency_cm-1": 38, "speed_km_per_s": 5.4, "lifetime_ps": 15, "percent_of_heat": 6.4}, {"branch": 1, "at": "q = (1/11, 0, 1/11)", "equivalent_wavevectors": 12, "frequency_cm-1": 25, "speed_km_per_s": 2.7, "lifetime_ps": 31, "percent_of_heat": 5.5}, {"branch": 2, "at": "q = (1/11, 0, 1/11)", "equivalent_wavevectors": 12, "frequency_cm-1": 32, "speed_km_per_s": 3.3, "lifetime_ps": 14, "percent_of_heat": 3.6}, {"branch": 3, "at": "q = (1/11, 0, 1/11)", "equivalent_wavevectors": 12, "frequency_cm-1": 51, "speed_km_per_s": 5.2, "lifetime_ps": 5.2, "percent_of_heat": 3.5}, {"branch": 2, "at": "q = (1/11, 0, 0)", "equivalent_wavevectors": 6, "frequency_cm-1": 25, "speed_km_per_s": 3.6, "lifetime_ps": 12, "percent_of_heat": 2.2}, {"branch": 3, "at": "q = (1/11, 1/11, 0)", "equivalent_wavevectors": 6, "frequency_cm-1": 64, "speed_km_per_s": 5.0, "lifetime_ps": 5.9, "percent_of_heat": 1.6}, {"branch": 1, "at": "q = (2/11, 0, 1/11)", "equivalent_wavevectors": 12, "frequency_cm-1": 46, "speed_km_per_s": 3.2, "lifetime_ps": 6.9, "percent_of_heat": 1.4}], "heat_capacity_weighted_anharmonic_linewidth_percent_of_frequency": 5.2, "cubic_forces_at_classical_thermal_displacements_percent_of_harmonic": 23, "four_phonon_percent_of_heat_carrying_phonons_scattering": 11, "tunnelling_percent_of_conductivity": 15}, "ground_state": {"method": "r²SCAN", "program": "dft", "energy_above_hull_meV_per_atom": 82, "magnetic_order": "none"}, "notes_on_the_results": {"notes": ["The conductivity would be 11% higher without four-phonon scattering, and unchanged in the relaxation-time approximation.", "Our own correction for the longest sound waves, which phono3py's mesh samples poorly, gives 11% of the conductivity.", "The grains' walls are taken to scatter every phonon. The conductivity in grains includes 0.41 W/(m K) of tunnelling, which was calculated again with the walls' scattering added to the modes' widths. The values by axis within one grain include tunnelling.", "Tunnelling isn't calculated again for the mean values without four-phonon scattering and with one isotope of each element, but is held at 0.41 W/(m K).", "By the fitted force constants, the lowest optical mode at Γ is 110 cm⁻¹, moving the atoms mostly along c, with 33% of its kinetic energy on Rh, 29% on Bi, 29% on O and 10% on Ti; and the lowest mode of the waves that double the cell, at L, is 62 cm⁻¹, moving the atoms mostly perpendicular to c, with 74% of its kinetic energy on Bi and 12% on Ti. A mode can be low because its atoms are heavy, so these shares needn't show which atom is held most loosely.", "At 600 K its phonons are strongly damped. Heat then also shifts their frequencies, which is left out, and can change the value by a third or more.", "A separate calculation of its harmonic spectrum, by frozen waves, found no imaginary mode at its own wavevectors."]}, "run_times": {"this_property": ["Drawing of randomly displaced supercells: 2 s on 4 vCPUs (AMD EPYC).", "r²SCAN single point, 162 runs: from 9 s (27 atoms, 60 k-points) to 76 s (45 atoms, 60 k-points) on 16 vCPUs, summing to 79 min.", "phono3py and FourPhonon, phonon Boltzmann transport with three-phonon scattering and randomly sampled four-phonon processes, after a fit of force constants to given forces (9 atoms, 1,331 three-phonon q-points): 3.5 min on 16 vCPUs (AMD EPYC).", "Together these used 22 vCPU-hours."]}}